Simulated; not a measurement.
{"formula": "SrAu2Ga3", "space_group": "C2/m", "property": "Mössbauer parameters", "of": {"nucleus": "197Au"}, "method": {"name": "r²SCAN", "program": "dft", "known_error": "Those of linear gold(I) were 11 to 38% too small, and those of square-planar gold(III) up to 1.9 mm/s off, most of all where the measured one is near zero."}, "notes": ["Spin–orbit coupling is left out, which can move the gradients at and beside Au. In our tests it moved some heavy elements' by next to nothing, and Bi's in Bi₂Se₃ by over half.", "The line was fitted to shifts from −1.47 to +2.45 mm/s, so one outside that range may be further off."], "values": {"sites": {"Au1": {"isomer_shift_mm_per_s": null, "quadrupole_splitting_mm_per_s": 1.63, "Vzz_1e21_V_per_m2": 14.1, "asymmetry": 0.76, "Vzz_axis": "towards a neighbouring Ga"}, "Au2": {"isomer_shift_mm_per_s": null, "quadrupole_splitting_mm_per_s": -0.93, "Vzz_1e21_V_per_m2": -8.45, "asymmetry": 0.5, "Vzz_axis": "towards a neighbouring Au"}}}, "structure": {"cell": {"a": 15.852, "b": 4.355, "c": 8.158, "beta": 114.09}, "sites": [["Sr", "4i", 0.144, 0, 0.0945], ["Au", "4i", 0.1775, 0, 0.6385], ["Au", "4i", 0.4877, 0, 0.8197], ["Ga", "4i", 0.008, 0, 0.35], ["Ga", "4i", 0.3233, 0, 0.5549], ["Ga", "4i", 0.3649, 0, 0.2365]], "relaxed_in": "r²SCAN", "starting_structure": "a calculated one from the Alexandria database"}, "ground_state": {"method": "r²SCAN", "program": "dft", "energy_above_hull_meV_per_atom": 68, "magnetic_order": "none"}, "notes_on_the_results": {"notes": ["The parameters are for atoms at rest. Velocities are for the γ ray of 77.3 keV. The splitting has the sign of eQVzz, for the ground level's tabulated quadrupole moment Q of +547 mb (Stone, IAEA, INDC(NDS)-0833, 2021). A site's number counts its element's sites in the structure's order.", "At Au1 the isomer shift comes out as +4.00 mm/s.", "At Au2 the isomer shift comes out as +4.42 mm/s.", "By Löwdin's projections in the DFT code, Au1's d orbitals hold 9.54 electrons, and dxy + dx²−y² − (dxz + dyz)/2 − dz² is −0.06, with z along the axis of Vzz; Au2's d orbitals hold 9.57 electrons, and dxy + dx²−y² − (dxz + dyz)/2 − dz² is −0.04, with z along the axis of Vzz. These counts move charge from anions to cations, so they compare only between sites with like neighbours, and to about 0.03 electron. A positive imbalance makes Vzz more positive, but uneven p orbitals, which aren't counted, often outweigh it.", "The isomer shift is against a source in Pt, from the density at the nucleus by a straight line that is fitted to the measured shifts of 12 sites. It misses those by nearly a fifth of their range, so the shift isn't given as a value."]}, "run_times": {"this_property": ["r²SCAN single point with electric field gradients (12 atoms, 864 k-points): 28 s on 16 vCPUs (Intel Xeon).", "r²SCAN single point with electric field gradients on a coarser k-mesh as a check (12 atoms, 384 k-points): 2.2 min on 4 vCPUs (Intel Xeon).", "r²SCAN single point (12 atoms, 384 k-points): 44 s on 16 vCPUs (Intel Xeon).", "Together these used 28 vCPU-minutes."]}}